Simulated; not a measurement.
{"formula": "CaMnP2", "space_group": "P4/nmm", "property": "relaxed structure and formation energy", "method": {"name": "r²SCAN", "program": "dft", "known_error": "On magnetic metals in our tests, it missed measured formation enthalpies by 0.08 eV per atom and volumes by 2% on average. Its competing phases and elements may have used any of our builds. Put on one zero, their energies agreed within 0.13 meV per atom in nine of ten, but about one magnetic run in fifty ended in another state."}, "notes": ["A learned potential took the relaxation's first steps, and DFT finished it. No distortion of lower symmetry was looked for, except any that an order of spins or orbitals brings, so the crystal may be unstable against one.", "The hull is built from a list of measured and predicted phases of these elements, in the same method. Most of those were relaxed by a learned potential and then loosely by DFT, which in a few left the potential's cell as it was.", "In our tests the cohesive energies of 22 transition metals missed by 0.4 eV per atom on average, and a compound carries its elements' errors in proportion.", "The states at the Fermi level are averaged over about 0.1 eV.", "A label such as P1 counts that element's sites, in the structure's order.", "r²SCAN can give a metal moments that are too large, or that the real one lacks, and can choose the wrong order."], "values": {"formation_energy_eV_per_atom": -0.873, "energy_above_hull_meV_per_atom": 105, "cohesive_energy_eV_per_atom": 3.89, "band_gap_eV": 0.0, "states_at_fermi_level_per_eV_per_atom": 0.12, "unenhanced_sommerfeld_coefficient_mJ_per_K2_per_mol_of_atoms": 0.29, "density_g_per_cm3": 3.46, "volume_Å3_per_atom": 18.82, "magnetic_order": "antiferromagnetic", "kind_of_order_is_decided_in_this_method": true, "net_moment_μB_per_formula_unit": 0.0, "dimensions_of_bonding": 3, "is_polar": false, "nearest_neighbours_Å": {"Mn–P": 2.4, "P–P": 2.69, "Ca–P": 2.95}, "neighbours": {"Ca": "8 P (4 at 2.95 and 4 at 3.07 Å)", "Mn": "4 P at 2.40 Å and 4 Mn at 2.69 Å [MnP₄ tetrahedron, angles 105 to 112°]", "P1": "4 P at 2.69 Å and 4 Ca at 2.95 Å", "P2": "4 Mn at 2.40 Å and 4 Ca at 3.07 Å"}, "shortest_distances_of_other_pairs_Å": {"Ca–Mn": 3.51, "Ca–Ca": 3.8}, "lowest_mixture_of_other_formulas": [{"formula": "CaMn2P2", "space_group": "P-3m1", "share_of_atoms": 0.592, "formation_energy_eV_per_atom": -0.989, "structure_is_from": "the Materials Project"}, {"formula": "Ca5P8", "space_group": "C2/m", "share_of_atoms": 0.342, "formation_energy_eV_per_atom": -1.081, "structure_is_from": "the Materials Project"}, {"formula": "MnP4", "space_group": "P-1", "share_of_atoms": 0.066, "formation_energy_eV_per_atom": -0.347, "structure_is_from": "the Materials Project"}], "energy_above_that_mixture_meV_per_atom": 105}, "structure": {"origin_choice": 2, "cell": {"a": 3.801, "c": 10.421}, "sites": [["Ca", "2c", 0.25, 0.25, 0.2832], ["Mn", "2a", 0.75, 0.25, 0], ["P", "2b", 0.75, 0.25, 0.5], ["P", "2c", 0.25, 0.25, 0.8589]], "relaxed_in": "r²SCAN", "before_relaxation": {"source": "a guess, made by putting other elements into another crystal's structure, and relaxing or resizing it with learned potentials", "space_group": "P4/nmm", "origin_choice": 2, "cell": {"a": 3.687, "c": 10.352}, "sites": [["Ca", "2c", 0.25, 0.25, 0.2784], ["Mn", "2a", 0.75, 0.25, 0], ["P", "2b", 0.75, 0.25, 0.5], ["P", "2c", 0.25, 0.25, 0.8666]]}}, "notes_on_the_results": {"notes": ["Through its 8 P, Ca shares faces with 4 Ca, edges with 4 Ca and 4 Mn, and corners with 4 Ca and 8 Mn. Through its 4 P, Mn shares edges with 4 Ca and 4 Mn, and corners with 8 Ca and 4 Mn (Mn–P–Mn 105°).", "The formation energy is relative to fcc Ca, antiferromagnetic δ-Mn (lower in r²SCAN than its usual form) and black P (measured enthalpies usually start from red P or else from white P, which lies higher).", "Another structure of this formula, one from our own calculations in space group Amm2, lies 77 meV per atom below the crystal. That structure has a formation energy of −0.950 eV per atom and 19.4 Å³ per atom, and is listed with 16 atoms in its primitive cell. On its own mesh of k-points, that structure's gap is 0.2 eV in r²SCAN (a full calculation may find another magnetic order, and a gap that differs by about 1 eV).", "The relaxed crystal is itself among the listed phases, one built by analogy.", "It has no gap, as the valence and conduction bands overlap, by at least 0.30 eV."]}, "run_times": {"relaxation_and_ground_state": ["The learned potential PET-OMat, first guess at the structure, which DFT may not use (8 atoms): 7 s on 4 vCPUs (AMD EPYC).", "r²SCAN single point, 24 runs: from 6 s (8 atoms, 384 k-points, spin-polarised, light settings) to 25 s (8 atoms, 600 k-points, spin-polarised) on 4 vCPUs, summing to 4.6 min.", "r²SCAN single point, 14 runs (spin-polarised): from 7 s (16 atoms, 192 k-points, light settings) to 34 s (32 atoms, 162 k-points) on 16 vCPUs, summing to 3.9 min.", "r²SCAN relaxation, 6 runs (spin-polarised): from 11 s (8 atoms, 294 k-points, 6 steps) to 33 s (32 atoms, 98 k-points, 7 steps) on 16 vCPUs (AMD EPYC), summing to 99 s.", "r²SCAN single point with band energies, 3 runs (32 atoms, 162 k-points, spin-polarised): from 37 s (bands at 13 k-points) to 58 s (bands at 20 k-points) on 16 vCPUs (AMD EPYC), summing to 2.5 min.", "Together these used 2.5 vCPU-hours."]}}